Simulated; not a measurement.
{"formula": "BaTiTeO6", "space_group": "P-31c", "property": "spin–orbit splittings at the band edges", "method": {"name": "r²SCAN with spin–orbit coupling", "program": "dft", "known_error": "In our tests on 11 semiconductors with no atom heavier than tellurium, r²SCAN's split-off energies were typically 5% under the measured ones (in Carrier and Wei, arXiv:cond-mat/0403409), while its gaps are usually too narrow, and its spin splittings have had only one test against measurement (Sakano et al., arXiv:1205.3005)."}, "notes": ["The bands, and so the gap, were made self-consistent with spin–orbit coupling, with no atom moved.", "The crystal has an inversion, which with time reversal keeps every level twofold, so no band's spins are split.", "The remaining notes are on the crystal's structure and ground state.", "In a wide-gap oxide of Ti, V, Nb, Ta, Mo or W, the gap in r²SCAN is typically 0 to 15% below the measured edge of absorption, by our tests."], "structure": {"cell": {"a": 5.233, "c": 11.494}, "sites": [["Ba", "2b", 0, 0, 0], ["Ti", "2c", "1/3", "2/3", 0.25], ["Te", "2d", "2/3", "1/3", 0.25], ["O", "12i", 0.0058, 0.3938, 0.6548]], "relaxed_in": "r²SCAN", "starting_structure": "a calculated one from the Alexandria database"}, "values": {"r²SCAN_gap_without_the_coupling_eV": 3.05, "r²SCAN_gap_with_the_coupling_eV": 3.05, "valence_top_at": "Γ", "conduction_bottom_at": "Γ", "valence_spin_splitting_meV": 0, "valence_spin_splitting_coefficient_α_eV_Å": 0, "conduction_spin_splitting_meV": 0, "conduction_spin_splitting_coefficient_α_eV_Å": 0}, "ground_state": {"method": "r²SCAN", "program": "dft", "energy_above_hull_meV_per_atom": 0, "magnetic_order": "none"}, "notes_on_the_results": {"notes": ["Without the coupling, neither edge is a threefold level that lies clear of the other bands, so no split-off energy is given."]}, "run_times": {"this_property": ["r²SCAN+SOC single point with band energies (18 atoms, 48 k-points, with a search for the band edges over many further k-points): 15 s on 16 vCPUs (AMD EPYC)."]}}